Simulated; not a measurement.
{"formula": "SrCuCrSe3", "space_group": "Cmcm", "property": "magnetic ground state among collinear orders", "method": {"name": "r²SCAN", "program": "dft", "known_error": "On metals of V to Ni other than oxides and halides in our tests, it told rightly whether a magnet has a net moment or is an antiferromagnet in 82 of 96, made strong magnets' net moments 14% too large on average, and gave moments to 13 of 22 that have no magnetic order. Its competing phases and elements may have used any of our builds. Put on one zero, their energies agreed within 0.13 meV per atom in nine of ten, but about one magnetic run in fifty ended in another state."}, "notes": ["The moments are spins alone, and a site's is that within a sphere whose radius is about 0.4 of its atom's shortest bond.", "A label such as Se1 counts that element's sites, in the structure's order.", "The polarisation is averaged over about 0.1 eV.", "Moments that are too large can reverse the polarisation's sign, as they do in iron.", "In our tests r²SCAN made most magnetic metals' net moments too large, a few by over half. A weak moment can be several times too large, and even a large one may not be real."], "caution": "Some of these results are doubtful; see the notes after them.", "values": {"magnetic_order": "ferromagnetic", "kind_of_order_is_decided_in_this_method": false, "net_moment_μB_per_formula_unit": 3.0, "magnetisation_T": 0.27, "site_moments_μB": {"Cu": -0.03, "Cr": 3.09, "Se1": -0.06, "Se2": -0.07}, "spin_polarisation_at_fermi_level_percent": 80, "list_of_orders": [{"order": "parallel spins", "energy_meV_per_magnetic_atom": 0}, {"order": "spins opposed in none of the Cr–Cr pairs at 3.94 Å, none at 4.96 Å and all at 6.84 Å", "energy_meV_per_magnetic_atom": 2.0}, {"order": "spins opposed in none of the Cr–Cr pairs at 3.94 Å, half at 4.96 Å and all at 6.84 Å", "energy_meV_per_magnetic_atom": 13.0}, {"order": "spins opposed in none of the Cr–Cr pairs at 3.94 Å, half at 4.96 Å and none at 6.84 Å", "energy_meV_per_magnetic_atom": 13.6}, {"order": "spins opposed in all of the Cr–Cr pairs at 3.94 Å, none at 4.96 Å and half at 6.84 Å", "energy_meV_per_magnetic_atom": 29}]}, "structure": {"cell": {"a": 3.936, "b": 13.107, "c": 9.918}, "sites": [["Sr", "4c", 0, 0.2455, 0.25], ["Cu", "4c", 0, 0.5336, 0.25], ["Cr", "4a", 0, 0, 0], ["Se", "4c", 0, 0.9287, 0.25], ["Se", "8f", 0, 0.3706, 0.5445]], "relaxed_in": "r²SCAN", "starting_structure": "a calculated one from the Open Quantum Materials Database"}, "ground_state": {"method": "r²SCAN", "program": "dft", "energy_above_hull_meV_per_atom": 65}, "notes_on_the_results": {"notes": ["By their coarse meshes of k-points, the list's energies can be several meV off.", "The magnetic order is undecided, since the lowest states are too close to rank with confidence. One of them has opposed spins and no net moment, and the values are for another.", "This is the lowest state found from nine collinear starts. The list's distances and energies, per Cr, are from rougher runs with fewer k-points, on the structure relaxed from parallel spins. With the full k-points, and relaxed only where that promised a gain, the best other state lies 1.9 meV per Cr higher. The list leaves out further states, from +21 up.", "The minority spin has a gap of 1.24 eV, with the Fermi level within 0.05 eV of its lower edge.", "The ground state's bands, in r²SCAN, touch or overlap only slightly, and that functional can close a real gap."]}}